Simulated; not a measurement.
{"molecule": "MoOCl(OH)", "what": "How chloro(hydroxo)oxomolybdenum ionises, takes up an electron and breaks into ions, in the gas", "formula": "HClMoO2", "ligands": {"OH": "hydroxo"}, "about": "Each species is calculated as one molecule in vacuum, in its lowest form found. Molecules are chosen to fill series, and some have never been made.", "series": ["The ions of MoOClX, in the gas", "The ions of MoOₙCl(OH), in the gas", "Ions by the loss of O from MoOClX, in the gas", "Ions by the loss of Cl from MoOClX, in the gas", "Ions by the loss of Cl from MoOₙCl(OH), in the gas", "Ions by the loss of X from MoOClX, in the gas", "Ions by the loss of OH from MoOₙCl(OH), in the gas"], "method": {"program": "PySCF 2.15.1, with density fitting. Our own code converges most of its orbitals, by direct minimisation, moves the atoms, and does some of its sums in a faster order.", "structures": "Relaxed in ωB97X-D3(BJ) and def2-TZVP (def2-SVP on C and H past 12 atoms), with core potentials beyond Kr, and with diffuse s and p functions for an anion. Differences of its forces gave the harmonic vibrations. Hirshfeld's charges and spins rest on spherical, spin-restricted Hartree–Fock atoms in their ground configurations, with fractional fillings.", "search": "A neutral's shapes, conformers and spins were searched with the learned potential OrbMol-v2, and then with DFT. Each ion was relaxed in its likely spins, first in def2-SVP, from the neutral's structure, from forms that the potential proposed and, with up to 8 atoms, from stretched and bent ones. It's the lowest form that any start reached, even if its bonds changed. Other isomers weren't searched for, and may lie lower.", "energies": "Differences of single points on those structures, with all electrons and scalar relativity (X2C), in x2c-TZVPPall with diffuse s, p and d functions (on H, x2c-TZVPall with a diffuse s). Each electronic state is the lowest found in ωB97X-D3(BJ), and the other methods start from it. Open shells are unrestricted, and so is a singlet where that was found to lower it. The main method is ωB97M-V, whose VV10 term is added after convergence, and B2GP-PLYP is a double hybrid. Each species has the spin that is lowest in ωB97M-V, unless all three other functionals put another lower. PBE0, and r²SCAN more so, tend to spread a hole or an extra electron too widely, which makes such ions too stable. An anion counts only if it holds its electron, in ωB97M-V and at its own structure, since the energy of one that doesn't depends on the basis.", "CCSD(T)": "On BHandHLYP's determinant of the same state, in x2c-QZVPPall with diffuse s to f functions (on H, x2c-TZVPPall with diffuse s and p). The empty orbitals are cut to the natural ones with fillings over about 10⁻⁴, and MP2 adds the rest. The valence is correlated, with the outer core of groups 1 to 12 and the filled d shell of groups 13 and 14. It isn't extrapolated to a complete basis.", "shared_terms": "Every method's value includes the same spin–orbit shift, from two-component X2C with Boettger's screening, in a split-valence basis, with 30% exact and 70% non-collinear Slater exchange, whose spin part is scaled where a transition metal's spin would otherwise change. In tests that scaling itself lowered a state by up to 0.14 eV (2% of an ionisation energy), and which states had it isn't recorded. The shift can also miss much of a degenerate level's lowering, which matters most in small radicals of heavy metals. Adiabatic values and thresholds are for 0 K, with the same unscaled zero-point energies. Vertical ones have none. An affinity is positive where the anion lies below the neutral.", "neutrals_whose_search_was_refined_in_PBE0-D3(BJ)_in_dft": ["MoOCl", "OH"]}, "checks_against_measurements": ["On 24 measured vertical ionisation energies of transition metals' compounds (d⁰ and d¹⁰ halides and oxides, metallocenes and two carbonyls), ωB97M-V is off by a mean of 0.22 eV (2.3%), which passes the limit of 5% that was set beforehand, as do its trends. It had no case like this one, so this counts as unchecked.", "On 23 measured adiabatic ionisation energies of transition metals' compounds (small oxides, carbonyls, Cp compounds and three monofluorides), ωB97M-V is off by a mean of 0.22 eV (2.9%), which passes the limit of 5% that was set beforehand, as do its trends. It had no case like this one, so this counts as unchecked.", "On 36 measured adiabatic electron affinities of transition metals' compounds (mostly oxides and carbonyls, with only two halides), ωB97M-V is off by a mean of 0.20 eV (9.8%), which passes the limit of 12% that was set beforehand, as do its trends. It had no case like this one, so this counts as unchecked.", "On 14 measured vertical detachment energies (two thirds of them of metal halides' closed-shell anions), ωB97M-V is off by a mean of 0.13 eV (2.7%), but that is too few to judge. It gave no value for 1 more. Its mean signed error is -2.0%, and its largest is 0.22 eV. Its differences between related molecules are 17% off, and 5 of the 5 that are clearly not zero have the right sign. The other methods' mean errors are PBE0-D3(BJ) 11.1% on 14, r²SCAN-D4 15.0% on 14, B2GP-PLYP-D3(BJ) 5.4% on 14, CCSD(T) 1.2% on 14.", "On 16 measured thresholds of dissociative ionisation (of halomethanes, three hydrides and three carbonyls), ωB97M-V is off by a mean of 0.25 eV (2.1%), which passes the limit of 3% that was set beforehand, as do its trends. It had no case like this one, so this counts as unchecked.", "Vertical affinities and the other thresholds have no check of their own."], "check_of_the_search": "120 of these molecules, of up to 25 atoms, were drawn at random and calculated again from other starts, with twice the search. Of 63 main-group ones, 59 kept their ionisation energies and adiabatic affinity within 0.05 eV (about 0.5% of an ionisation energy), and in 1 a value changed by over 0.2 eV or only one search found the ion. Of 57 with a transition metal, 54 kept their ionisation energies and adiabatic affinity within 0.05 eV (about 0.5% of an ionisation energy), and in none a value changed by over 0.2 eV or only one search found the ion.", "check_in_a_second_code": "Psi4 1.11 repeated ωB97M-V's single points for 56 small molecules drawn at random, from its own first guess and with no search for the electronic state. Of 99 adiabatic ionisation energies and affinities, 88 agree within 0.02 eV (about 0.2% of an ionisation energy, or 1% of an affinity), and 9 differ by over 0.1 eV. In 8 of those Psi4's total energies are the higher, as they would be if it stopped in a higher state. The median difference is 0.3 meV. ", "doubts": ["Some of these results are doubtful; see the notes after them."], "ionisation": {"vertical_ionisation_energy": {"eV": {"ωB97M-V": 9.1, "PBE0-D3(BJ)": 9.0, "r²SCAN-D4": 8.7, "B2GP-PLYP-D3(BJ)": 8.75, "CCSD(T)": 8.86}, "agreement": "They agree on its sign, and span 0.40 eV (4% of ωB97M-V's).", "of_which_eV": {"spin–orbit": 0.0}}, "adiabatic_ionisation_energy": {"eV": {"ωB97M-V": 8.73, "PBE0-D3(BJ)": 8.63, "r²SCAN-D4": 8.41, "B2GP-PLYP-D3(BJ)": 8.45, "CCSD(T)": 8.6}, "agreement": "They agree on its sign, and span 0.32 eV (4% of ωB97M-V's).", "of_which_eV": {"zero-point": 0.02, "spin–orbit": 0.0}}, "the_ion's_relaxation_from_the_neutral's_structure_in_ωB97M-V_eV": -0.39, "the_orbital_that_is_emptied_in_ωB97M-V": {"percent_on": {"Mo 4d": 67, "Cl 3p": 18, "O 2p": 13}, "rms_radius_Å": 1.5, "without_that_electron_it_is_a": "doublet"}}, "attachment": {"vertical_electron_affinity": {"eV": {"ωB97M-V": 1.48, "PBE0-D3(BJ)": 1.31, "r²SCAN-D4": 1.25, "B2GP-PLYP-D3(BJ)": 1.39, "CCSD(T)": 1.46}, "agreement": "They agree on its sign, and span 0.23 eV (16% of ωB97M-V's).", "of_which_eV": {"spin–orbit": 0.0}}, "adiabatic_electron_affinity": {"eV": {"ωB97M-V": 1.69, "PBE0-D3(BJ)": 1.51, "r²SCAN-D4": 1.49, "B2GP-PLYP-D3(BJ)": 1.62, "CCSD(T)": 1.71}, "agreement": "They agree on its sign, and span 0.22 eV (13% of ωB97M-V's).", "of_which_eV": {"zero-point": 0.02, "spin–orbit": 0.0}}, "anion's_vertical_detachment_energy": {"eV": {"ωB97M-V": 1.86, "PBE0-D3(BJ)": 1.67, "r²SCAN-D4": 1.61, "B2GP-PLYP-D3(BJ)": 1.76, "CCSD(T)": 1.82}, "agreement": "They agree on its sign, and span 0.25 eV (13% of ωB97M-V's).", "of_which_eV": {"spin–orbit": 0.0}}, "the_ion's_relaxation_from_the_neutral's_structure_in_ωB97M-V_eV": -0.19, "the_extra_electron's_orbital_in_the_relaxed_anion_in_ωB97M-V": {"percent_on": {"Mo 4d": 68, "Mo 5s": 26}, "rms_radius_Å": 1.6, "without_that_electron_it_is_a": "triplet"}}, "breaking": {"a_threshold_is": "The least energy that an electron has to bring, for two parts at rest in their lowest forms. An ion can appear later than that, since no barrier or rate of breaking is calculated, and attachment happens only at the molecule's resonances, which aren't calculated either. A negative threshold means that the step gives out energy. To break a bond into neutrals or an ion pair, an electron usually has to excite the molecule first, which can take several eV more than the energy given. Only the breaks that are listed were calculated, and another, such as one within a ligand or the loss of H2 or HX, may need less.", "breaks": [{"parts": [{"species": "MoCl(OH)", "name": "chloro(hydroxo)molybdenum", "spins": {"MoCl(OH)": "quintet", "MoCl(OH)⁺": "quartet", "MoCl(OH)⁻": "sextet"}, "in_ωB97M-V_eV": {"adiabatic ionisation energy": 7.9, "adiabatic electron affinity": 1.44}}, {"species": "O", "name": "oxygen atom", "spins": {"O": "triplet", "O⁺": "quartet", "O⁻": "doublet"}, "in_ωB97M-V_eV": {"adiabatic ionisation energy": 13.79, "adiabatic electron affinity": 1.47}}], "thresholds": [{"bond dissociation energy at 0 K": "MoOCl(OH) → MoCl(OH) + O", "eV": {"ωB97M-V": 6.59, "PBE0-D3(BJ)": 6.49, "r²SCAN-D4": 6.81, "B2GP-PLYP-D3(BJ)": 6.91, "CCSD(T)": 6.82}, "agreement": "They agree on its sign, and span 0.42 eV (6% of ωB97M-V's).", "of_which_eV": {"zero-point": -0.08, "spin–orbit": 0.0}}, {"dissociative ionisation": "e⁻ + MoOCl(OH) → MoCl(OH)⁺ + O + 2 e⁻", "eV": {"ωB97M-V": 14.49, "PBE0-D3(BJ)": 14.37, "r²SCAN-D4": 14.61, "B2GP-PLYP-D3(BJ)": 14.71, "CCSD(T)": 14.67}, "agreement": "They agree on its sign, and span 0.34 eV (2% of ωB97M-V's).", "of_which_eV": {"zero-point": -0.07, "spin–orbit": 0.0}, "dissociation_energy_of_MoOCl(OH)⁺_into_these_in_ωB97M-V_eV": 5.76}, {"dissociative ionisation": "e⁻ + MoOCl(OH) → MoCl(OH) + O⁺ + 2 e⁻", "eV": {"ωB97M-V": 20.38, "PBE0-D3(BJ)": 20.31, "r²SCAN-D4": 20.5, "B2GP-PLYP-D3(BJ)": 20.56, "CCSD(T)": 20.32}, "agreement": "They agree on its sign, and span 0.25 eV (1% of ωB97M-V's).", "of_which_eV": {"zero-point": -0.08, "spin–orbit": 0.0}, "dissociation_energy_of_MoOCl(OH)⁺_into_these_in_ωB97M-V_eV": 11.65}, {"dissociative attachment": "e⁻ + MoOCl(OH) → MoCl(OH)⁻ + O", "eV": {"ωB97M-V": 5.15, "PBE0-D3(BJ)": 5.0, "r²SCAN-D4": 5.36, "B2GP-PLYP-D3(BJ)": 5.45, "CCSD(T)": 5.26}, "agreement": "They agree on its sign, and span 0.45 eV (9% of ωB97M-V's).", "of_which_eV": {"zero-point": -0.12, "spin–orbit": 0.01}, "dissociation_energy_of_MoOCl(OH)⁻_into_these_in_ωB97M-V_eV": 6.84}, {"dissociative attachment": "e⁻ + MoOCl(OH) → MoCl(OH) + O⁻", "eV": {"ωB97M-V": 5.12, "PBE0-D3(BJ)": 5.12, "r²SCAN-D4": 5.32, "B2GP-PLYP-D3(BJ)": 5.54, "CCSD(T)": 5.42}, "agreement": "They agree on its sign, and span 0.42 eV (8% of ωB97M-V's).", "of_which_eV": {"zero-point": -0.08, "spin–orbit": 0.0}, "dissociation_energy_of_MoOCl(OH)⁻_into_these_in_ωB97M-V_eV": 6.81}, {"ion pair": "e⁻ + MoOCl(OH) → MoCl(OH)⁺ + O⁻ + e⁻", "eV": {"ωB97M-V": 13.02, "PBE0-D3(BJ)": 13.01, "r²SCAN-D4": 13.12, "B2GP-PLYP-D3(BJ)": 13.34, "CCSD(T)": 13.28}, "agreement": "They agree on its sign, and span 0.33 eV (3% of ωB97M-V's).", "of_which_eV": {"zero-point": -0.07, "spin–orbit": 0.0}}]}, {"parts": [{"species": "MoO(OH)", "name": "hydroxooxomolybdenum", "spins": {"MoO(OH)": "quartet", "MoO(OH)⁺": "triplet", "MoO(OH)⁻": "triplet"}, "in_ωB97M-V_eV": {"adiabatic ionisation energy": 7.86, "adiabatic electron affinity": 1.07}}, {"species": "Cl", "name": "chlorine atom", "spins": {"Cl": "doublet", "Cl⁺": "triplet", "Cl⁻": "singlet"}, "in_ωB97M-V_eV": {"adiabatic ionisation energy": 12.99, "adiabatic electron affinity": 3.59}}], "thresholds": [{"bond dissociation energy at 0 K": "MoOCl(OH) → MoO(OH) + Cl", "eV": {"ωB97M-V": 4.35, "PBE0-D3(BJ)": 4.29, "r²SCAN-D4": 4.36, "B2GP-PLYP-D3(BJ)": 4.35, "CCSD(T)": 4.27}, "agreement": "They agree on its sign, and span 0.09 eV (2% of ωB97M-V's).", "of_which_eV": {"zero-point": -0.03, "spin–orbit": -0.04}}, {"dissociative ionisation": "e⁻ + MoOCl(OH) → MoO(OH)⁺ + Cl + 2 e⁻", "eV": {"ωB97M-V": 12.21, "PBE0-D3(BJ)": 12.27, "r²SCAN-D4": 12.43, "B2GP-PLYP-D3(BJ)": 12.21, "CCSD(T)": 12.27}, "agreement": "They agree on its sign, and span 0.22 eV (2% of ωB97M-V's).", "of_which_eV": {"zero-point": -0.03, "spin–orbit": -0.04}, "dissociation_energy_of_MoOCl(OH)⁺_into_these_in_ωB97M-V_eV": 3.48}, {"dissociative ionisation": "e⁻ + MoOCl(OH) → MoO(OH) + Cl⁺ + 2 e⁻", "eV": {"ωB97M-V": 17.33, "PBE0-D3(BJ)": 17.27, "r²SCAN-D4": 17.39, "B2GP-PLYP-D3(BJ)": 17.24, "CCSD(T)": 17.17}, "agreement": "They agree on its sign, and span 0.22 eV (1% of ωB97M-V's).", "of_which_eV": {"zero-point": -0.03, "spin–orbit": -0.01}, "dissociation_energy_of_MoOCl(OH)⁺_into_these_in_ωB97M-V_eV": 8.61}, {"dissociative attachment": "e⁻ + MoOCl(OH) → MoO(OH)⁻ + Cl", "eV": {"ωB97M-V": 3.28, "PBE0-D3(BJ)": 3.47, "r²SCAN-D4": 3.59, "B2GP-PLYP-D3(BJ)": 3.37, "CCSD(T)": 3.21}, "agreement": "They agree on its sign, and span 0.38 eV (12% of ωB97M-V's).", "of_which_eV": {"zero-point": -0.06, "spin–orbit": -0.04}, "dissociation_energy_of_MoOCl(OH)⁻_into_these_in_ωB97M-V_eV": 4.97}, {"dissociative attachment": "e⁻ + MoOCl(OH) → MoO(OH) + Cl⁻", "eV": {"ωB97M-V": 0.76, "PBE0-D3(BJ)": 0.78, "r²SCAN-D4": 0.79, "B2GP-PLYP-D3(BJ)": 0.84, "CCSD(T)": 0.75}, "agreement": "They agree on its sign, and span 0.09 eV (12% of ωB97M-V's).", "of_which_eV": {"zero-point": -0.03, "spin–orbit": 0.0}, "dissociation_energy_of_MoOCl(OH)⁻_into_these_in_ωB97M-V_eV": 2.45}, {"ion pair": "e⁻ + MoOCl(OH) → MoO(OH)⁺ + Cl⁻ + e⁻", "eV": {"ωB97M-V": 8.62, "PBE0-D3(BJ)": 8.76, "r²SCAN-D4": 8.86, "B2GP-PLYP-D3(BJ)": 8.7, "CCSD(T)": 8.74}, "agreement": "They agree on its sign, and span 0.24 eV (3% of ωB97M-V's).", "of_which_eV": {"zero-point": -0.03, "spin–orbit": 0.0}}]}, {"parts": [{"species": "MoOCl", "name": "chlorooxomolybdenum", "spins": {"MoOCl": "quartet", "MoOCl⁺": "triplet", "MoOCl⁻": "triplet"}, "in_ωB97M-V_eV": {"adiabatic ionisation energy": 8.26, "adiabatic electron affinity": 1.53}}, {"species": "OH", "name": "hydroxyl radical", "spins": {"OH": "doublet", "OH⁺": "triplet", "OH⁻": "singlet"}, "in_ωB97M-V_eV": {"adiabatic ionisation energy": 12.98, "adiabatic electron affinity": 1.7}}], "thresholds": [{"bond dissociation energy at 0 K": "MoOCl(OH) → MoOCl + OH", "eV": {"ωB97M-V": 4.57, "PBE0-D3(BJ)": 4.45, "r²SCAN-D4": 4.53, "B2GP-PLYP-D3(BJ)": 4.59, "CCSD(T)": 4.55}, "agreement": "They agree on its sign, and span 0.14 eV (3% of ωB97M-V's).", "of_which_eV": {"zero-point": -0.13, "spin–orbit": 0.0}}, {"dissociative ionisation": "e⁻ + MoOCl(OH) → MoOCl⁺ + OH + 2 e⁻", "eV": {"ωB97M-V": 12.83, "PBE0-D3(BJ)": 12.78, "r²SCAN-D4": 12.89, "B2GP-PLYP-D3(BJ)": 12.81, "CCSD(T)": 12.89}, "agreement": "They agree on its sign, and span 0.11 eV (1% of ωB97M-V's).", "of_which_eV": {"zero-point": -0.12, "spin–orbit": 0.0}, "dissociation_energy_of_MoOCl(OH)⁺_into_these_in_ωB97M-V_eV": 4.1}, {"dissociative ionisation": "e⁻ + MoOCl(OH) → MoOCl + OH⁺ + 2 e⁻", "eV": {"ωB97M-V": 17.54, "PBE0-D3(BJ)": 17.41, "r²SCAN-D4": 17.52, "B2GP-PLYP-D3(BJ)": 17.52, "CCSD(T)": 17.47}, "agreement": "They agree on its sign, and span 0.13 eV (1% of ωB97M-V's).", "of_which_eV": {"zero-point": -0.17, "spin–orbit": 0.0}, "dissociation_energy_of_MoOCl(OH)⁺_into_these_in_ωB97M-V_eV": 8.81}, {"dissociative attachment": "e⁻ + MoOCl(OH) → MoOCl⁻ + OH", "eV": {"ωB97M-V": 3.04, "PBE0-D3(BJ)": 3.16, "r²SCAN-D4": 3.26, "B2GP-PLYP-D3(BJ)": 3.15, "CCSD(T)": 3.04}, "agreement": "They agree on its sign, and span 0.22 eV (7% of ωB97M-V's).", "of_which_eV": {"zero-point": -0.14, "spin–orbit": -0.01}, "dissociation_energy_of_MoOCl(OH)⁻_into_these_in_ωB97M-V_eV": 4.73}, {"dissociative attachment": "e⁻ + MoOCl(OH) → MoOCl + OH⁻", "eV": {"ωB97M-V": 2.86, "PBE0-D3(BJ)": 2.88, "r²SCAN-D4": 2.91, "B2GP-PLYP-D3(BJ)": 2.86, "CCSD(T)": 2.77}, "agreement": "They agree on its sign, and span 0.14 eV (5% of ωB97M-V's).", "of_which_eV": {"zero-point": -0.12, "spin–orbit": 0.0}, "dissociation_energy_of_MoOCl(OH)⁻_into_these_in_ωB97M-V_eV": 4.55}, {"ion pair": "e⁻ + MoOCl(OH) → MoOCl⁺ + OH⁻ + e⁻", "eV": {"ωB97M-V": 11.12, "PBE0-D3(BJ)": 11.21, "r²SCAN-D4": 11.28, "B2GP-PLYP-D3(BJ)": 11.07, "CCSD(T)": 11.11}, "agreement": "They agree on its sign, and span 0.21 eV (2% of ωB97M-V's).", "of_which_eV": {"zero-point": -0.11, "spin–orbit": 0.0}}]}], "notes": ["In ωB97M-V the lowest dissociative ionisation here is e⁻ + MoOCl(OH) → MoO(OH)⁺ + Cl + 2 e⁻, at 12.21 eV. It's the lowest in the other methods too.", "In ωB97M-V the lowest dissociative attachment here is e⁻ + MoOCl(OH) → MoO(OH) + Cl⁻, at 0.76 eV. It's the lowest in the other methods too."]}, "structures": [{"species": "MoOCl(OH)", "spin": "triplet", "⟨S²⟩_in_ωB97M-V": 2.01, "spins_relaxed": ["singlet", "triplet"], "electronic_energies_of_other_low_spins_over_this_one_eV": {"singlet": {"ωB97M-V": 0.22, "PBE0-D3(BJ)": 0.25, "r²SCAN-D4": 0.16, "B2GP-PLYP-D3(BJ)": 0.23, "note": "This is a mixture of spins (⟨S²⟩ is 0.80 in ωB97M-V), so the pure singlet's gap may differ much."}}, "starts_relaxed": {"by the learned potential": 50, "by DFT": 10}, "in_ωB97X-D3(BJ)": {"parts": [{"part": "Mo", "count": 1, "Hirshfeld_charge_e": 0.77, "Hirshfeld_spin": 1.83}, {"part": "O", "count": 1, "distances_Å": {"Mo–O": 1.65}, "Hirshfeld_charge_e": -0.33, "Hirshfeld_spin": -0.03}, {"part": "Cl", "count": 1, "distances_Å": {"Mo–Cl": 2.284}, "Hirshfeld_charge_e": -0.25, "Hirshfeld_spin": 0.11}, {"part": "OH", "count": 1, "distances_Å": {"Mo–O": 1.887}, "Hirshfeld_charge_e": -0.19, "Hirshfeld_spin": 0.08}], "angles_degrees": {"Cl–Mo–O": [115, 117], "O–Mo–O": [128]}, "zero_point_energy_eV": 0.46, "harmonic_wavenumbers_cm⁻¹": "109 140 210 295 410 503 715 1094 3942", "atoms_Å": "Mo 0.000 0.000 0.000; O 0.344 -1.498 -0.601; Cl 1.650 1.574 -0.126; O -1.605 0.580 0.804; H -2.445 0.180 1.030"}}, {"species": "MoOCl(OH)⁺", "spin": "doublet", "⟨S²⟩_in_ωB97M-V": 0.75, "spins_relaxed": ["doublet", "quartet"], "starts_relaxed": {"by the learned potential": 28, "by DFT": 9}, "in_ωB97X-D3(BJ)": {"parts": [{"part": "Mo", "count": 1, "Hirshfeld_charge_e": 1.13, "Hirshfeld_spin": 0.93}, {"part": "O", "count": 1, "distances_Å": {"Mo–O": 1.623}, "Hirshfeld_charge_e": -0.17, "Hirshfeld_spin": -0.01}, {"part": "Cl", "count": 1, "distances_Å": {"Mo–Cl": 2.175}, "Hirshfeld_charge_e": 0.03, "Hirshfeld_spin": 0.04}, {"part": "OH", "count": 1, "distances_Å": {"Mo–O": 1.793}, "Hirshfeld_charge_e": 0.02, "Hirshfeld_spin": 0.04}], "angles_degrees": {"Cl–Mo–O": [111, 117], "O–Mo–O": [113]}, "zero_point_energy_eV": 0.483, "harmonic_wavenumbers_cm⁻¹": "126 182 264 310 503 600 861 1157 3792", "atoms_Å": "Mo 0.000 0.000 0.000; O 0.638 -1.492 0.034; Cl 1.451 1.498 0.620; O -1.627 0.098 0.746; H -2.249 -0.286 1.382"}}, {"species": "MoOCl(OH)⁻", "spin": "doublet", "⟨S²⟩_in_ωB97M-V": 0.76, "spins_relaxed": ["doublet", "quartet"], "electronic_energies_of_other_low_spins_over_this_one_eV": {"quartet": {"ωB97M-V": 0.37, "PBE0-D3(BJ)": 0.21, "r²SCAN-D4": 0.23, "B2GP-PLYP-D3(BJ)": 0.43}}, "starts_relaxed": {"by the learned potential": 48, "by DFT": 16}, "in_ωB97X-D3(BJ)": {"parts": [{"part": "Mo", "count": 1, "Hirshfeld_charge_e": 0.22, "Hirshfeld_spin": 0.93}, {"part": "O", "count": 1, "distances_Å": {"Mo–O": 1.676}, "Hirshfeld_charge_e": -0.47, "Hirshfeld_spin": -0.03}, {"part": "Cl", "count": 1, "distances_Å": {"Mo–Cl": 2.351}, "Hirshfeld_charge_e": -0.41, "Hirshfeld_spin": 0.06}, {"part": "OH", "count": 1, "distances_Å": {"Mo–O": 1.954}, "Hirshfeld_charge_e": -0.35, "Hirshfeld_spin": 0.04}], "angles_degrees": {"Cl–Mo–O": [119], "O–Mo–O": [122]}, "zero_point_energy_eV": 0.443, "harmonic_wavenumbers_cm⁻¹": "124 154 211 292 349 545 607 1028 3840", "atoms_Å": "Mo 0.000 0.000 0.000; O 0.468 -1.513 -0.548; Cl 1.606 1.709 0.163; O -1.853 0.385 0.488; H -2.034 0.165 1.407"}}], "notes_on_the_results": {"doubts": ["CCSD(T) is unsure, since its triples move it by 0.78 eV for e⁻ + MoOCl(OH) → MoCl(OH)⁻ + O (and over 0.6 eV for 2 more thresholds).", "The methods disagree on the spin of MoOCl⁻: the quintet is lower in PBE0-D3(BJ) and r²SCAN-D4, by up to 0.12 eV. The relaxed MoOCl⁻ is taken as the triplet in every method."]}, "run_times": ["search over shapes, conformers and spins, with the learned potential OrbMol-v2, 3 runs (4 to 5 atoms): 22 to 25 s each on 4 vCPUs (AMD EPYC).", "ωB97X-D3(BJ) relaxations of a neutral species, with its vibrations, and its single points in four functionals and with spin–orbit coupling, and its ions at that structure, its Hartree–Fock orbitals and its dipole in small fields, in PySCF, 7 runs (1 to 5 atoms): 20 to 914 s each on 4 vCPUs (AMD EPYC, Intel Xeon).", "CCSD(T) in a quadruple-zeta basis, in PySCF, 6 runs (5 atoms): 530 to 914 s each on 16 vCPUs (AMD EPYC, Intel Xeon).", "search over the ions' shapes, conformers and spins, with the learned potential OrbMol-v2, 4 runs (3 to 5 atoms): 30 to 38 s each on 4 vCPUs (AMD EPYC).", "ωB97X-D3(BJ) relaxations of a cation, with its vibrations, and its single points in four functionals and with spin–orbit coupling, in PySCF, 7 runs (1 to 5 atoms): 7 to 501 s each on 4 vCPUs (AMD EPYC).", "ωB97X-D3(BJ) relaxations of an anion, with its vibrations, and its single points in four functionals and with spin–orbit coupling, in PySCF, 7 runs (1 to 5 atoms): 10 to 1,008 s each on 4 vCPUs (AMD EPYC).", "CCSD(T) in a quadruple-zeta basis, in PySCF, 18 runs (3 to 4 atoms): 125 to 447 s each on 8 vCPUs (AMD EPYC, Intel Xeon).", "CCSD(T) in a quadruple-zeta basis, in PySCF, 9 runs (1 to 2 atoms): 5 to 10 s each on 4 vCPUs (AMD EPYC)."]}